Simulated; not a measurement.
{"material": "amorphous Ti₆₂Nb₂₄Lu₁₄ oxide", "nominal_atomic_percent": {"Lu": 4.59, "Nb": 7.87, "O": 67.21, "Ti": 20.33}, "how_its_cells_were_made": "The learned potential PET-MAD-S 1.6 cooled 6 melts of about 99 atoms (starting temperature 3100 to 3900 K) at 67 to 85 K/ps, with its pressure corrected to DFT's, to 45% of their starting temperature, and then to 300 K in a few ps. VASP, in r²SCAN+rVV10 without spin, then relaxed each glass's atoms and volume at 0 K. Springs kept the hot anions from pairing. So fast a quench leaves more disorder than a real glass has, and the composition may really crystallise or unmix.", "cells": 5, "density": {"method": "The volume that VASP's r²SCAN+rVV10 gave after the learned potential's quench.", "known_error": "It was 4% from the measured density (root mean square) in 45 oxide glasses and dense films.", "g_per_cm3": 4.9}, "thermal_conductivity": {"method": "Calculated by the harmonic theory of Allen and Feldman, in r²SCAN+rVV10 without spin, by our plane-wave PAW DFT code. That relaxed each cell's atoms again at its volume, to 0.003 eV/Å, and found its force constants by perturbation theory, at 500 eV and Γ. They were interpolated to 4×4×4 wavevectors, with the long-ranged forces of the Born charges. A mode's diffusivity sums its couplings to the others by the heat flux, and we gave that sum's delta function a Gaussian's standard deviation of 1.1 to 1.2 meV, which is four spacings of the lower half of the modes. The modes have Bose–Einstein statistics, and the structure is frozen at every temperature. Anharmonicity, the long free paths of sound waves, any electrons' heat and a film's interfaces are left out.", "known_error": "It usually reads low, and it failed its check on films. For about 55 bulk oxide glasses at room temperature, it gave a median 0.8 of the measured value, and 0.65 to 1.1 for eight in ten. About a quarter of those were measured as diffusivities, which we multiplied by our own heat capacities. For 19 oxide and nitride films the median was 0.8 too, but that range was 0.5 to 1.6, and it predicted the changes between one laboratory's films no better than assuming none. In–Zn and In–Ga–Zn oxides read 0.45 to 0.75, and no oxide of Hf or Zr could be checked. Other temperatures are nearly unchecked, and the cold values can be much lower still, as Si₃N₄'s was at 100 K.", "numerical_tests": "In tests on three to fourteen oxide cells each, other k-points, a higher cutoff or HSE06 moved the value at 300 K by under 2%. Twice the atoms moved Al₂O₃'s by 2%, and SiO₂'s by −1 ± 8%. VASP's force constants, with our own sum, agreed within 3% in two cells.", "cautions": ["Some of these results are doubtful; see the notes after them."], "at_300_k_w_per_m_k": 0.932, "its_standard_error_over_the_cells": 0.04, "by_cell_at_300_k_w_per_m_k": {"1": 0.825, "2": 0.884, "3": 0.983, "4": 1.05, "5": 0.914}, "thermal_diffusivity_at_300_k_mm2_per_s": 0.372, "by_temperature_w_per_m_k": {"100 K": 0.428, "150 K": 0.617, "200 K": 0.757, "250 K": 0.858, "300 K": 0.932, "400 K": 1.03, "500 K": 1.08, "600 K": 1.11}, "notes_on_the_results": {"cautions": ["In cells 4 and 5, some interpolated modes away from Γ are imaginary, and are left out."]}}, "minimum_thermal_conductivity": {"method": "Cahill and Pohl's formula, for comparison, with the speeds of sound from Voigt's averages of VASP's r²SCAN+rVV10 elastic constants. For those a learned potential proposed how the ions follow a strain.", "known_error": "For about 75 oxides and nitrides, the value at 300 K was a median 1.0 times the measured one, and 0.7 to 1.6 for eight in ten. Such cells' Young's moduli average about a fifth under the measured ones, so the speeds are probably a tenth low.", "longitudinal_and_transverse_speeds_km_per_s": [5.37, 2.92], "at_300_k_w_per_m_k": 1.0, "at_high_temperature_w_per_m_k": 1.2}, "thermodynamics": {"method": "Our harmonic sums over the same r²SCAN+rVV10 modes of our DFT code, at constant volume.", "known_error": "They weren't checked against measurements. They leave out anharmonicity, expansion, the glass transition and the configurational entropy.", "heat_capacity_j_per_g_k": {"100 K": 0.196, "150 K": 0.307, "200 K": 0.395, "250 K": 0.462, "300 K": 0.511, "400 K": 0.575, "500 K": 0.612, "600 K": 0.634}, "vibrational_entropy_at_300_k_j_per_k_and_mole_of_atoms": 18.3, "zero_point_energy_mev_per_atom": 72.5}, "vibrations": {"method": "Our sums over the same harmonic r²SCAN+rVV10 modes and Allen–Feldman diffusivities of our DFT code, with the cells pooled. A participation ratio is 1 where all atoms share a mode's energy equally.", "known_error": "They weren't checked against measurements. In four cells of various glasses, VASP's wavenumbers agreed within about 5 cm⁻¹ (root mean square). So small a cell describes the lowest band poorly, and overstates a localised mode's participation ratio.", "columns": ["per cent of the modes", "their mean diffusivity in mm²/s", "per cent of the conductivity at 300 K", "their mean participation ratio at Γ", "per cent of the infrared intensity at Γ, by the Born charges of every cell"], "by_wavenumber_per_cm": {"0 to 50": [1.4, 0.992, 4.9, 0.15, 0.1], "50 to 100": [5.7, 0.533, 11.0, 0.21, 0.6], "100 to 150": [7.9, 0.444, 12.4, 0.34, 1.7], "150 to 200": [8.3, 0.414, 11.8, 0.44, 3.2], "200 to 250": [8.9, 0.377, 11.2, 0.45, 5.6], "250 to 300": [8.6, 0.365, 9.9, 0.46, 8.2], "300 to 350": [8.1, 0.343, 8.3, 0.44, 9.7], "350 to 400": [7.4, 0.318, 6.7, 0.41, 9.3], "400 to 450": [7.0, 0.289, 5.3, 0.39, 9.6], "450 to 500": [6.8, 0.279, 4.6, 0.37, 10.2], "500 to 550": [5.8, 0.275, 3.6, 0.35, 8.7], "550 to 600": [5.1, 0.276, 2.8, 0.31, 10.4], "600 to 650": [4.6, 0.296, 2.5, 0.31, 8.1], "650 to 700": [3.4, 0.267, 1.5, 0.29, 6.2], "700 to 750": [2.4, 0.268, 1.0, 0.29, 2.1], "750 to 800": [2.8, 0.297, 1.1, 0.26, 2.1], "800 to 850": [2.6, 0.298, 0.9, 0.2, 1.7], "850 to 900": [1.8, 0.279, 0.5, 0.14, 1.6], "900 to 950": [1.2, 0.179, 0.2, 0.08, 0.8], "950 to 1000": [0.3, 0.042, 0.0, 0.05, 0.2]}}, "dielectric_response": {"method": "Perturbation theory in r²SCAN+rVV10 by our DFT code, on a shifted 2×2×2 mesh, with the ions' part from the harmonic modes at Γ. One soft mode can dominate that part in a cell, so these are medians over every cell.", "known_error": "These weren't themselves checked against measurements. In 356 oxide cells both constants were a median 2% above those of a method in VASP, whose static constant erred by about 25% against measured oxides. That one was 1.6 to 1.8 times too high for five of nine films with much La or Zr, and only 0.4 to 0.6 of the four highest measured constants, those of Nb₂O₅, SrTa₂O₆, LaLuO₃ and a bismuth borate.", "electronic_dielectric_constant": 5.06, "static_dielectric_constant": 25.2, "mean_born_charges_e": {"Lu": 4.08, "Nb": 6.22, "O": -2.55, "Ti": 5.1}}, "notes_on_the_results": {"remarks": ["One melt gave no relaxation. The relaxation stalled."]}, "run_times": ["r²SCAN+rVV10 relaxation, perturbation theory with a field and Allen–Feldman sums in our DFT code, 5 runs (97 to 104 atoms): 515 to 648 s each on 16 vCPUs (AMD EPYC)."]}